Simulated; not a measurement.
{"material": "amorphous Zn₀.₉Y₀.₁O₁.₀₅ on 4H-SiC", "family": "amorphous insulators on GaN and silicon carbide", "design": {"channel": "4H-SiC", "host": "Zn", "guest": "Y", "share": 0.1, "nitrogen": 0}, "what": "one periodic stack of amorphous Zn₀.₉Y₀.₁O₁.₀₅ and 4H-SiC(0001), with two interfaces", "formula": "Y6Zn55C120H24O76Si120", "method": "Quenched from the melt with the learned potential PET-MAD, and partly relaxed in r²SCAN with the channel's inner planes held. The barriers use this stack's line-up, HSE06 edges for the channel, and dielectric-dependent PBE0 edges for the vibrating glass. The channel is two mirrored halves, whose backs are capped with hydrogen and face each other across a gap.", "check_against_measurements": {"summary": "Barriers for holes were compared with 18 photoemission values from three groups, mostly of simple oxides on GaN. A change of insulator within one group's values was 0.63 eV off, against 1.03 eV for predicting no change, but among the metal oxides alone it was hardly better than predicting no change. Barriers for electrons failed the same check (1.6 eV off, no better than no change), and oxynitrides, the interface's own dipole and the other properties are unchecked.", "properties": {"barrier for holes": {"bar": "missed, with an error in a change of 0.63 eV, where 0.5 was allowed and predicting no change gives 1.03", "least_change_taken_as_resolved": "0.65 eV"}}, "failed": {"barrier for electrons": "an error in a change of 1.63 eV, against a bar of 0.50 and 1.60 for predicting no change"}}, "known_limit": "Against 12 measured cases on GaN and SiC, ten of this method's conduction edges were within about 0.8 eV, as often high as low. MgO's was about 3 eV too low, and that of an oxide of Al and Ti 1.5 eV too high. So a change in the barrier for electrons between insulators was no better than predicting none.", "caveats": ["By our own rule, a cell is partly crystallised if its cations' strongest Bragg peak is over half a perfect crystal's. Glassy ones have 0.15 to 0.4 of it, and some lie between.", "The hybrid's gaps of these glasses can miss those of real films by about 2 eV either way. Silica's is 9.9 eV against a measured 8.9 (Afanas'ev and Stesmans, 2000), and MgO's barriers on GaN are 2.3 eV for holes and 0.1 for electrons, against a measured 1.2 and 2.8 (Supardan and colleagues, 2019)."], "quench_ps": 14.1, "partly_crystallised": false, "strongest_bragg_peak_of_the_cations": 0.187, "barriers_ev": {"electrons": -2.064, "holes": 2.14}, "r2scan_gap_at_one_k_point_ev": 1.006, "largest_force_left_ev_angstrom": 0.069, "structure_from_learned_potential": {"lattice_angstrom": [[9.228, 5.328, 0.0], [-9.228, 5.328, 0.0], [0.0, 0.0, 47.846]], "sites_fractional": [["Si", 0.0031, 0.5036, 0.5737], ["Si", 0.1715, 0.8385, 0.5716], ["Si", 0.9996, 0.9976, 0.5722], ["Si", 0.1667, 0.333, 0.573], ["Si", 0.3309, 0.6666, 0.5737], ["Si", 0.3361, 0.1682, 0.573], ["Si", 0.4991, 0.5018, 0.5733], ["Si", 0.6647, 0.8353, 0.5731], ["Si", 0.5029, 0.0037, 0.5739], ["Si", 0.6712, 0.3392, 0.5726], ["Si", 0.8367, 0.6693, 0.5729], ["Si", 0.8371, 0.1705, 0.5733], ["C", 0.1676, 0.6687, 0.5596], ["C", 0.3382, 0.0043, 0.5594], ["C", 0.1673, 0.1663, 0.5601], ["C", 0.3328, 0.5006, 0.5599], ["C", 0.4986, 0.8345, 0.5604], ["C", 0.5012, 0.336, 0.5599], ["C", 0.668, 0.6688, 0.5605], ["C", 0.8337, 0.0009, 0.5599], ["C", 0.6695, 0.1697, 0.5601], ["C", 0.8375, 0.504, 0.5598], ["C", 0.0013, 0.834, 0.559], ["C", 0.0022, 0.3367, 0.56], ["Si", 0.1667, 0.6666, 0.5203], ["Si", 0.3346, 0.001, 0.5202], ["Si", 0.1668, 0.1666, 0.5203], ["Si", 0.3331, 0.5, 0.5204], ["Si", 0.4994, 0.8335, 0.5206], ["Si", 0.4999, 0.3337, 0.5204], ["Si", 0.6669, 0.667, 0.5205], ["Si", 0.8331, 0.0, 0.5204], ["Si", 0.667, 0.167, 0.5206], ["Si", 0.8343, 0.5008, 0.5203], ["Si", 0.9998, 0.8331, 0.5199], ["Si", 0.0003, 0.3342, 0.5205], ["C", 0.1667, 0.5, 0.5071], ["C", 0.3333, 0.8333, 0.5071], ["C", 0.1667, 1.0, 0.5071], ["C", 0.3333, 0.3333, 0.5071], ["C", 0.5, 0.6667, 0.5071], ["C", 0.5, 0.1667, 0.5071], ["C", 0.6667, 0.5, 0.5071], ["C", 0.8333, 0.8333, 0.5071], ["C", 0.6667, 1.0, 0.5071], ["C", 0.8333, 0.3333, 0.5071], ["C", 0.0, 0.6667, 0.5071], ["C", 0.0, 0.1667, 0.5071], ["Si", 0.1667, 0.5, 0.4675], ["Si", 0.3333, 0.8333, 0.4675], ["Si", 0.1667, 1.0, 0.4675], ["Si", 0.3333, 0.3333, 0.4675], ["Si", 0.5, 0.6667, 0.4675], ["Si", 0.5, 0.1667, 0.4675], ["Si", 0.6667, 0.5, 0.4675], ["Si", 0.8333, 0.8333, 0.4675], ["Si", 0.6667, 1.0, 0.4675], ["Si", 0.8333, 0.3333, 0.4675], ["Si", 0.0, 0.6667, 0.4675], ["Si", 0.0, 0.1667, 0.4675], ["C", 0.1667, 0.6667, 0.4543], ["C", 0.3333, 0.0, 0.4543], ["C", 0.1667, 0.1667, 0.4543], ["C", 0.3333, 0.5, 0.4543], ["C", 0.5, 0.8333, 0.4543], ["C", 0.5, 0.3333, 0.4543], ["C", 0.6667, 0.6667, 0.4543], ["C", 0.8333, 0.0, 0.4543], ["C", 0.6667, 0.1667, 0.4543], ["C", 0.8333, 0.5, 0.4543], ["C", 0.0, 0.8333, 0.4543], ["C", 0.0, 0.3333, 0.4543], ["Si", 0.1667, 0.6667, 0.4149], ["Si", 0.3333, 0.0, 0.4149], ["Si", 0.1667, 0.1667, 0.4149], ["Si", 0.3333, 0.5, 0.4149], ["Si", 0.5, 0.8333, 0.4149], ["Si", 0.5, 0.3333, 0.4149], ["Si", 0.6667, 0.6667, 0.4149], ["Si", 0.8333, 0.0, 0.4149], ["Si", 0.6667, 0.1667, 0.4149], ["Si", 0.8333, 0.5, 0.4149], ["Si", 0.0, 0.8333, 0.4149], ["Si", 0.0, 0.3333, 0.4149], ["C", 1.0, 0.5, 0.4018], ["C", 0.1667, 0.8333, 0.4018], ["C", 0.0, 0.0, 0.4018], ["C", 0.1667, 0.3333, 0.4018], ["C", 0.3333, 0.6667, 0.4018], ["C", 0.3333, 0.1667, 0.4018], ["C", 0.5, 0.5, 0.4018], ["C", 0.6667, 0.8333, 0.4018], ["C", 0.5, 1.0, 0.4018], ["C", 0.6667, 0.3333, 0.4018], ["C", 0.8333, 0.6667, 0.4018], ["C", 0.8333, 0.1667, 0.4018], ["Si", 1.0, 0.5, 0.3623], ["Si", 0.1667, 0.8333, 0.3623], ["Si", 0.0, 0.0, 0.3623], ["Si", 0.1667, 0.3333, 0.3623], ["Si", 0.3333, 0.6667, 0.3623], ["Si", 0.3333, 0.1667, 0.3623], ["Si", 0.5, 0.5, 0.3623], ["Si", 0.6667, 0.8333, 0.3623], ["Si", 0.5, 1.0, 0.3623], ["Si", 0.6667, 0.3333, 0.3623], ["Si", 0.8333, 0.6667, 0.3623], ["Si", 0.8333, 0.1667, 0.3623], ["C", 0.1667, 0.6667, 0.3491], ["C", 0.3333, 0.0, 0.3491], ["C", 0.1667, 0.1667, 0.3491], ["C", 0.3333, 0.5, 0.3491], ["C", 0.5, 0.8333, 0.3491], ["C", 0.5, 0.3333, 0.3491], ["C", 0.6667, 0.6667, 0.3491], ["C", 0.8333, 0.0, 0.3491], ["C", 0.6667, 0.1667, 0.3491], ["C", 0.8333, 0.5, 0.3491], ["C", 0.0, 0.8333, 0.3491], ["C", 0.0, 0.3333, 0.3491], ["H", 0.1667, 0.6667, 0.3267], ["H", 0.3333, 0.0, 0.3267], ["H", 0.1667, 0.1667, 0.3267], ["H", 0.3333, 0.5, 0.3267], ["H", 0.5, 0.8333, 0.3267], ["H", 0.5, 0.3333, 0.3267], ["H", 0.6667, 0.6667, 0.3267], ["H", 0.8333, 0.0, 0.3267], ["H", 0.6667, 0.1667, 0.3267], ["H", 0.8333, 0.5, 0.3267], ["H", 0.0, 0.8333, 0.3267], ["H", 0.0, 0.3333, 0.3267], ["Si", 0.9986, 0.5011, 0.9991], ["Si", 0.1628, 0.8332, 0.9995], ["Si", 0.0014, 0.0047, 0.9992], ["Si", 0.1627, 0.3354, 0.9985], ["Si", 0.3303, 0.6686, 0.0005], ["Si", 0.3354, 0.169, 0.0002], ["Si", 0.4967, 0.5021, 0.0006], ["Si", 0.6665, 0.8366, 0.0021], ["Si", 0.4983, 0.9996, 0.0001], ["Si", 0.6682, 0.3379, 0.0003], ["Si", 0.8315, 0.6716, 0.9992], ["Si", 0.8325, 0.1665, 0.9979], ["C", 0.164, 0.6677, 0.0131], ["C", 0.3309, 0.9996, 0.013], ["C", 0.1678, 0.1704, 0.0124], ["C", 0.3298, 0.501, 0.0128], ["C", 0.4978, 0.8344, 0.0139], ["C", 0.5004, 0.3363, 0.0134], ["C", 0.6656, 0.6674, 0.0136], ["C", 0.8352, 0.0033, 0.0133], ["C", 0.666, 0.1682, 0.0123], ["C", 0.834, 0.5054, 0.0125], ["C", 0.9981, 0.8359, 0.0124], ["C", 0.9975, 0.3346, 0.0125], ["Si", 0.166, 0.6666, 0.0525], ["Si", 0.3327, 0.9997, 0.0524], ["Si", 0.1667, 0.1674, 0.0522], ["Si", 0.3323, 0.4998, 0.0524], ["Si", 0.4994, 0.8336, 0.0529], ["Si", 0.5, 0.3337, 0.0527], ["Si", 0.6669, 0.6665, 0.0528], ["Si", 0.8343, 0.0013, 0.0525], ["Si", 0.6668, 0.1669, 0.0521], ["Si", 0.8337, 0.5012, 0.0523], ["Si", 0.9995, 0.8337, 0.0523], ["Si", 0.9995, 0.3335, 0.052], ["C", 0.1667, 0.5, 0.0657], ["C", 0.3333, 0.8333, 0.0657], ["C", 0.1667, 1.0, 0.0657], ["C", 0.3333, 0.3333, 0.0657], ["C", 0.5, 0.6667, 0.0657], ["C", 0.5, 0.1667, 0.0657], ["C", 0.6667, 0.5, 0.0657], ["C", 0.8333, 0.8333, 0.0657], ["C", 0.6667, 1.0, 0.0657], ["C", 0.8333, 0.3333, 0.0657], ["C", 0.0, 0.6667, 0.0657], ["C", 0.0, 0.1667, 0.0657], ["Si", 0.1667, 0.5, 0.1052], ["Si", 0.3333, 0.8333, 0.1052], ["Si", 0.1667, 1.0, 0.1052], ["Si", 0.3333, 0.3333, 0.1052], ["Si", 0.5, 0.6667, 0.1052], ["Si", 0.5, 0.1667, 0.1052], ["Si", 0.6667, 0.5, 0.1052], ["Si", 0.8333, 0.8333, 0.1052], ["Si", 0.6667, 1.0, 0.1052], ["Si", 0.8333, 0.3333, 0.1052], ["Si", 0.0, 0.6667, 0.1052], ["Si", 0.0, 0.1667, 0.1052], ["C", 0.1667, 0.6667, 0.1184], ["C", 0.3333, 0.0, 0.1184], ["C", 0.1667, 0.1667, 0.1184], ["C", 0.3333, 0.5, 0.1184], ["C", 0.5, 0.8333, 0.1184], ["C", 0.5, 0.3333, 0.1184], ["C", 0.6667, 0.6667, 0.1184], ["C", 0.8333, 0.0, 0.1184], ["C", 0.6667, 0.1667, 0.1184], ["C", 0.8333, 0.5, 0.1184], ["C", 0.0, 0.8333, 0.1184], ["C", 0.0, 0.3333, 0.1184], ["Si", 0.1667, 0.6667, 0.1579], ["Si", 0.3333, 0.0, 0.1579], ["Si", 0.1667, 0.1667, 0.1579], ["Si", 0.3333, 0.5, 0.1579], ["Si", 0.5, 0.8333, 0.1579], ["Si", 0.5, 0.3333, 0.1579], ["Si", 0.6667, 0.6667, 0.1579], ["Si", 0.8333, 0.0, 0.1579], ["Si", 0.6667, 0.1667, 0.1579], ["Si", 0.8333, 0.5, 0.1579], ["Si", 0.0, 0.8333, 0.1579], ["Si", 0.0, 0.3333, 0.1579], ["C", 1.0, 0.5, 0.1709], ["C", 0.1667, 0.8333, 0.1709], ["C", 0.0, 0.0, 0.1709], ["C", 0.1667, 0.3333, 0.1709], ["C", 0.3333, 0.6667, 0.1709], ["C", 0.3333, 0.1667, 0.1709], ["C", 0.5, 0.5, 0.1709], ["C", 0.6667, 0.8333, 0.1709], ["C", 0.5, 1.0, 0.1709], ["C", 0.6667, 0.3333, 0.1709], ["C", 0.8333, 0.6667, 0.1709], ["C", 0.8333, 0.1667, 0.1709], ["Si", 1.0, 0.5, 0.2105], ["Si", 0.1667, 0.8333, 0.2105], ["Si", 0.0, 0.0, 0.2105], ["Si", 0.1667, 0.3333, 0.2105], ["Si", 0.3333, 0.6667, 0.2105], ["Si", 0.3333, 0.1667, 0.2105], ["Si", 0.5, 0.5, 0.2105], ["Si", 0.6667, 0.8333, 0.2105], ["Si", 0.5, 1.0, 0.2105], ["Si", 0.6667, 0.3333, 0.2105], ["Si", 0.8333, 0.6667, 0.2105], ["Si", 0.8333, 0.1667, 0.2105], ["C", 0.1667, 0.6667, 0.2237], ["C", 0.3333, 0.0, 0.2237], ["C", 0.1667, 0.1667, 0.2237], ["C", 0.3333, 0.5, 0.2237], ["C", 0.5, 0.8333, 0.2237], ["C", 0.5, 0.3333, 0.2237], ["C", 0.6667, 0.6667, 0.2237], ["C", 0.8333, 0.0, 0.2237], ["C", 0.6667, 0.1667, 0.2237], ["C", 0.8333, 0.5, 0.2237], ["C", 0.0, 0.8333, 0.2237], ["C", 0.0, 0.3333, 0.2237], ["H", 0.1667, 0.6667, 0.246], ["H", 0.3333, 0.0, 0.246], ["H", 0.1667, 0.1667, 0.246], ["H", 0.3333, 0.5, 0.246], ["H", 0.5, 0.8333, 0.246], ["H", 0.5, 0.3333, 0.246], ["H", 0.6667, 0.6667, 0.246], ["H", 0.8333, 0.0, 0.246], ["H", 0.6667, 0.1667, 0.246], ["H", 0.8333, 0.5, 0.246], ["H", 0.0, 0.8333, 0.246], ["H", 0.0, 0.3333, 0.246], ["Zn", 0.0269, 0.6848, 0.6255], ["Zn", 0.6815, 0.0347, 0.6304], ["Y", 0.3591, 0.0751, 0.842], ["O", 0.4284, 0.4615, 0.8086], ["Zn", 0.1623, 0.0707, 0.6901], ["O", 0.2938, 0.5457, 0.7239], ["O", 0.624, 0.2513, 0.7229], ["O", 0.8996, 0.8968, 0.893], ["O", 0.6797, 0.6701, 0.6525], ["O", 0.4894, 0.9949, 0.9658], ["O", 0.8356, 0.1623, 0.9642], ["O", 0.5368, 0.9064, 0.7414], ["Zn", 0.5069, 0.6635, 0.8021], ["Zn", 0.1706, 0.9981, 0.6294], ["Zn", 0.9576, 0.8883, 0.7421], ["Y", 0.8222, 0.8788, 0.9362], ["Zn", 0.9888, 0.7339, 0.6908], ["Zn", 0.6606, 0.5034, 0.629], ["O", 0.3221, 0.6566, 0.6077], ["O", 0.9686, 0.6392, 0.9039], ["Zn", 0.3458, 0.3297, 0.6333], ["O", 0.5189, 0.3362, 0.6532], ["Zn", 0.2213, 0.3064, 0.8084], ["O", 0.539, 0.8425, 0.8119], ["Zn", 0.6665, 0.1412, 0.8302], ["O", 0.1468, 0.2244, 0.7137], ["Zn", 0.4348, 0.2871, 0.8992], ["O", 0.6563, 0.1589, 0.6599], ["Zn", 0.5428, 0.454, 0.7761], ["O", 0.977, 0.9089, 0.7027], ["O", 0.6041, 0.7689, 0.9167], ["O", 0.1098, 0.3375, 0.8408], ["Zn", 0.8129, 0.4676, 0.8228], ["O", 0.6782, 0.3535, 0.6064], ["Zn", 0.516, 0.1704, 0.9489], ["Zn", 0.5318, 0.1895, 0.6273], ["Zn", 0.0828, 0.9157, 0.8167], ["O", 0.1613, 0.3242, 0.6074], ["O", 0.151, 0.7217, 0.7093], ["O", 0.2516, 0.699, 0.7742], ["O", 0.8436, 0.6729, 0.6079], ["O", 0.1018, 0.8191, 0.6572], ["O", 0.3187, 0.854, 0.9077], ["Zn", 0.8823, 0.7724, 0.8623], ["O", 0.3129, 0.4757, 0.6548], ["O", 0.8476, 0.1722, 0.6073], ["O", 0.877, 0.9942, 0.7593], ["O", 0.6529, 0.7728, 0.7086], ["O", 0.959, 0.7244, 0.7578], ["Zn", 0.9988, 0.6592, 0.9434], ["O", 0.9956, 0.5004, 0.9648], ["O", 0.1225, 0.3232, 0.7746], ["O", 0.8291, 0.678, 0.9635], ["Zn", 0.4549, 0.8047, 0.8497], ["Zn", 0.1594, 0.6765, 0.8139], ["Zn", 0.6763, 0.8368, 0.7477], ["O", 0.1243, 0.9051, 0.8612], ["O", 0.0375, 0.3993, 0.6695], ["O", 0.6371, 0.6745, 0.7718], ["O", 0.1603, 0.1558, 0.6536], ["Zn", 0.819, 0.6906, 0.7882], ["O", 0.4207, 0.7959, 0.6732], ["O", 0.3305, 0.6746, 0.9662], ["O", 0.3449, 0.1729, 0.966], ["O", 0.4544, 0.2909, 0.8593], ["Zn", 0.2652, 0.512, 0.8537], ["Zn", 0.112, 0.5245, 0.703], ["O", 0.2339, 0.1837, 0.909], ["Zn", 0.5687, 0.6234, 0.892], ["O", 0.6654, 0.8353, 0.9687], ["Zn", 0.979, 0.2021, 0.7386], ["Zn", 0.0004, 0.1501, 0.6288], ["Zn", 0.8192, 0.8355, 0.629], ["Zn", 0.6935, 0.6373, 0.6907], ["O", 0.9893, 0.5045, 0.8042], ["O", 0.4716, 0.6174, 0.8585], ["Zn", 0.9649, 0.311, 0.8676], ["Zn", 0.1773, 0.3294, 0.6791], ["Zn", 0.8186, 0.9495, 0.6907], ["O", 0.9277, 0.3386, 0.9045], ["O", 0.8307, 0.1245, 0.7082], ["O", 0.3381, 0.1658, 0.6077], ["O", 0.5061, 0.1325, 0.8049], ["Y", 0.4338, 0.9209, 0.7819], ["O", 0.4042, 0.2998, 0.7535], ["O", 0.8799, 0.8404, 0.8171], ["O", 0.5685, 0.2088, 0.9101], ["O", 0.757, 0.5704, 0.852], ["O", 0.2409, 0.8819, 0.8114], ["O", 0.1531, 0.8218, 0.9652], ["O", 0.5124, 0.014, 0.6083], ["Zn", 0.4084, 0.1465, 0.7288], ["O", 0.7947, 0.3223, 0.8514], ["O", 0.9823, 0.4098, 0.7361], ["Zn", 0.4909, 0.0176, 0.8971], ["Zn", 0.1522, 0.7486, 0.883], ["O", 0.012, 0.5132, 0.6084], ["Zn", 0.8363, 0.9799, 0.8001], ["O", 0.5189, 0.0056, 0.8579], ["Y", 0.4796, 0.6863, 0.6403], ["O", 0.8111, 0.5677, 0.7039], ["O", 0.4961, 0.5108, 0.9664], ["Zn", 0.4457, 0.7365, 0.7099], ["O", 0.6565, 0.8371, 0.6076], ["Y", 0.8175, 0.4675, 0.7424], ["Zn", 0.1527, 0.4793, 0.63], ["O", 0.727, 0.4745, 0.7859], ["Zn", 0.492, 0.6783, 0.9488], ["O", 0.2372, 0.6782, 0.853], ["Zn", 0.322, 0.8326, 0.9465], ["O", 0.6081, 0.4826, 0.9087], ["Zn", 0.5525, 0.2344, 0.6821], ["O", 0.6686, 0.3472, 0.966], ["O", 0.9964, 0.9858, 0.6069], ["O", 0.819, 0.1372, 0.8101], ["Zn", 0.5439, 0.4776, 0.8429], ["O", 0.8282, 0.0051, 0.6524], ["Zn", 0.3451, 0.1455, 0.7827], ["Zn", 0.9749, 0.3288, 0.9433], ["O", 0.4957, 0.5048, 0.6076], ["Zn", 0.8472, 0.2381, 0.6733], ["Zn", 0.1031, 0.0203, 0.8902], ["Zn", 0.6502, 0.086, 0.7229], ["Y", 0.7763, 0.4218, 0.891], ["Zn", 0.163, 0.7842, 0.748], ["O", 0.0085, 0.0094, 0.9647], ["O", 0.3006, 0.9925, 0.7551], ["Zn", 0.1604, 0.5116, 0.7596], ["Zn", 0.9803, 0.3224, 0.8044], ["O", 0.2164, 0.1268, 0.8126], ["O", 0.3442, 0.0652, 0.6917], ["Zn", 0.2887, 0.8645, 0.6785], ["Zn", 0.6513, 0.5008, 0.9479], ["Zn", 0.2919, 0.3746, 0.7371], ["O", 0.1523, 0.3298, 0.9642], ["O", 0.1764, 0.8494, 0.6052], ["Zn", 0.1868, 0.1835, 0.9476]]}, "structure_after_r2scan": {"lattice_angstrom": [[9.228, 5.328, 0.0], [-9.228, 5.328, 0.0], [0.0, 0.0, 47.846]], "sites_fractional": [["Si", 0.0025, 0.5004, 0.5737], ["Si", 0.1707, 0.836, 0.5716], ["Si", 0.9988, 0.9949, 0.5719], ["Si", 0.1658, 0.3296, 0.5729], ["Si", 0.3305, 0.6639, 0.5738], ["Si", 0.3354, 0.1657, 0.5727], ["Si", 0.4982, 0.4989, 0.5733], ["Si", 0.6633, 0.8321, 0.5729], ["Si", 0.5017, 0.0007, 0.5735], ["Si", 0.6703, 0.3364, 0.5726], ["Si", 0.8361, 0.6666, 0.5727], ["Si", 0.8362, 0.1679, 0.5733], ["C", 0.1672, 0.6665, 0.5598], ["C", 0.3371, 0.0018, 0.5594], ["C", 0.1667, 0.1638, 0.56], ["C", 0.3321, 0.4981, 0.5601], ["C", 0.4977, 0.8319, 0.5603], ["C", 0.5008, 0.3338, 0.5599], ["C", 0.6672, 0.6662, 0.5606], ["C", 0.8326, 0.9985, 0.56], ["C", 0.6689, 0.1676, 0.5602], ["C", 0.8367, 0.5012, 0.5599], ["C", 0.0008, 0.8316, 0.559], ["C", 0.0016, 0.334, 0.5601], ["Si", 0.1667, 0.6663, 0.5204], ["Si", 0.3344, 0.0005, 0.5201], ["Si", 0.1668, 0.1662, 0.5203], ["Si", 0.3329, 0.4996, 0.5205], ["Si", 0.4992, 0.833, 0.5206], ["Si", 0.4998, 0.3333, 0.5204], ["Si", 0.6667, 0.6665, 0.5205], ["Si", 0.8329, 0.9996, 0.5204], ["Si", 0.667, 0.1667, 0.5206], ["Si", 0.8343, 0.5004, 0.5203], ["Si", 0.9997, 0.8327, 0.5199], ["Si", 0.0002, 0.3338, 0.5204], ["C", 0.1667, 0.5, 0.5071], ["C", 0.3333, 0.8333, 0.5071], ["C", 0.1667, 1.0, 0.5071], ["C", 0.3333, 0.3333, 0.5071], ["C", 0.5, 0.6667, 0.5071], ["C", 0.5, 0.1667, 0.5071], ["C", 0.6667, 0.5, 0.5071], ["C", 0.8333, 0.8333, 0.5071], ["C", 0.6667, 1.0, 0.5071], ["C", 0.8333, 0.3333, 0.5071], ["C", 0.0, 0.6667, 0.5071], ["C", 0.0, 0.1667, 0.5071], ["Si", 0.1667, 0.5, 0.4675], ["Si", 0.3333, 0.8333, 0.4675], ["Si", 0.1667, 1.0, 0.4675], ["Si", 0.3333, 0.3333, 0.4675], ["Si", 0.5, 0.6667, 0.4675], ["Si", 0.5, 0.1667, 0.4675], ["Si", 0.6667, 0.5, 0.4675], ["Si", 0.8333, 0.8333, 0.4675], ["Si", 0.6667, 1.0, 0.4675], ["Si", 0.8333, 0.3333, 0.4675], ["Si", 0.0, 0.6667, 0.4675], ["Si", 0.0, 0.1667, 0.4675], ["C", 0.1667, 0.6667, 0.4543], ["C", 0.3333, 0.0, 0.4543], ["C", 0.1667, 0.1667, 0.4543], ["C", 0.3333, 0.5, 0.4543], ["C", 0.5, 0.8333, 0.4543], ["C", 0.5, 0.3333, 0.4543], ["C", 0.6667, 0.6667, 0.4543], ["C", 0.8333, 0.0, 0.4543], ["C", 0.6667, 0.1667, 0.4543], ["C", 0.8333, 0.5, 0.4543], ["C", 0.0, 0.8333, 0.4543], ["C", 0.0, 0.3333, 0.4543], ["Si", 0.1667, 0.6667, 0.4149], ["Si", 0.3333, 0.0, 0.4149], ["Si", 0.1667, 0.1667, 0.4149], ["Si", 0.3333, 0.5, 0.4149], ["Si", 0.5, 0.8333, 0.4149], ["Si", 0.5, 0.3333, 0.4149], ["Si", 0.6667, 0.6667, 0.4149], ["Si", 0.8333, 0.0, 0.4149], ["Si", 0.6667, 0.1667, 0.4149], ["Si", 0.8333, 0.5, 0.4149], ["Si", 0.0, 0.8333, 0.4149], ["Si", 0.0, 0.3333, 0.4149], ["C", 1.0, 0.5, 0.4018], ["C", 0.1667, 0.8333, 0.4018], ["C", 0.0, 0.0, 0.4018], ["C", 0.1667, 0.3333, 0.4018], ["C", 0.3333, 0.6667, 0.4018], ["C", 0.3333, 0.1667, 0.4018], ["C", 0.5, 0.5, 0.4018], ["C", 0.6667, 0.8333, 0.4018], ["C", 0.5, 1.0, 0.4018], ["C", 0.6667, 0.3333, 0.4018], ["C", 0.8333, 0.6667, 0.4018], ["C", 0.8333, 0.1667, 0.4018], ["Si", 1.0, 0.5, 0.3623], ["Si", 0.1667, 0.8333, 0.3623], ["Si", 0.0, 0.0, 0.3623], ["Si", 0.1667, 0.3333, 0.3623], ["Si", 0.3333, 0.6667, 0.3623], ["Si", 0.3333, 0.1667, 0.3623], ["Si", 0.5, 0.5, 0.3623], ["Si", 0.6667, 0.8333, 0.3623], ["Si", 0.5, 1.0, 0.3623], ["Si", 0.6667, 0.3333, 0.3623], ["Si", 0.8333, 0.6667, 0.3623], ["Si", 0.8333, 0.1667, 0.3623], ["C", 0.1667, 0.6667, 0.3491], ["C", 0.3333, 0.0, 0.3491], ["C", 0.1667, 0.1667, 0.3491], ["C", 0.3333, 0.5, 0.3491], ["C", 0.5, 0.8333, 0.3491], ["C", 0.5, 0.3333, 0.3491], ["C", 0.6667, 0.6667, 0.3491], ["C", 0.8333, 0.0, 0.3491], ["C", 0.6667, 0.1667, 0.3491], ["C", 0.8333, 0.5, 0.3491], ["C", 0.0, 0.8333, 0.3491], ["C", 0.0, 0.3333, 0.3491], ["H", 0.1667, 0.6667, 0.3267], ["H", 0.3333, 0.0, 0.3267], ["H", 0.1667, 0.1667, 0.3267], ["H", 0.3333, 0.5, 0.3267], ["H", 0.5, 0.8333, 0.3267], ["H", 0.5, 0.3333, 0.3267], ["H", 0.6667, 0.6667, 0.3267], ["H", 0.8333, 0.0, 0.3267], ["H", 0.6667, 0.1667, 0.3267], ["H", 0.8333, 0.5, 0.3267], ["H", 0.0, 0.8333, 0.3267], ["H", 0.0, 0.3333, 0.3267], ["Si", 0.9984, 0.4996, 0.9994], ["Si", 0.1616, 0.8317, 0.9997], ["Si", 0.9997, 0.0012, 0.9989], ["Si", 0.1632, 0.3334, 0.9987], ["Si", 0.3299, 0.6664, 0.0003], ["Si", 0.3354, 0.167, 0.0002], ["Si", 0.4965, 0.5019, 0.0001], ["Si", 0.6686, 0.8338, 0.0019], ["Si", 0.4984, 0.9968, 0.0002], ["Si", 0.6678, 0.3357, 0.0002], ["Si", 0.8317, 0.6668, 0.9997], ["Si", 0.8313, 0.1638, 0.9987], ["C", 0.1641, 0.6664, 0.013], ["C", 0.3314, 0.998, 0.0128], ["C", 0.1672, 0.1677, 0.0121], ["C", 0.3294, 0.4992, 0.0127], ["C", 0.4992, 0.8319, 0.0134], ["C", 0.5002, 0.3355, 0.0129], ["C", 0.6655, 0.6653, 0.0136], ["C", 0.8347, 0.0014, 0.0133], ["C", 0.6656, 0.1662, 0.0122], ["C", 0.8336, 0.5013, 0.013], ["C", 0.9975, 0.8342, 0.0125], ["C", 0.9973, 0.3323, 0.0122], ["Si", 0.1661, 0.6664, 0.0525], ["Si", 0.3327, 0.9993, 0.0524], ["Si", 0.1666, 0.1668, 0.0521], ["Si", 0.3323, 0.4995, 0.0524], ["Si", 0.4996, 0.833, 0.0528], ["Si", 0.5001, 0.3339, 0.0525], ["Si", 0.6666, 0.666, 0.0528], ["Si", 0.8341, 0.0006, 0.0526], ["Si", 0.6667, 0.1666, 0.0522], ["Si", 0.8335, 0.5003, 0.0525], ["Si", 0.9994, 0.8335, 0.0523], ["Si", 0.9994, 0.333, 0.0521], ["C", 0.1667, 0.5, 0.0657], ["C", 0.3333, 0.8333, 0.0657], ["C", 0.1667, 1.0, 0.0657], ["C", 0.3333, 0.3333, 0.0657], ["C", 0.5, 0.6667, 0.0657], ["C", 0.5, 0.1667, 0.0657], ["C", 0.6667, 0.5, 0.0657], ["C", 0.8333, 0.8333, 0.0657], ["C", 0.6667, 1.0, 0.0657], ["C", 0.8333, 0.3333, 0.0657], ["C", 0.0, 0.6667, 0.0657], ["C", 0.0, 0.1667, 0.0657], ["Si", 0.1667, 0.5, 0.1052], ["Si", 0.3333, 0.8333, 0.1052], ["Si", 0.1667, 1.0, 0.1052], ["Si", 0.3333, 0.3333, 0.1052], ["Si", 0.5, 0.6667, 0.1052], ["Si", 0.5, 0.1667, 0.1052], ["Si", 0.6667, 0.5, 0.1052], ["Si", 0.8333, 0.8333, 0.1052], ["Si", 0.6667, 1.0, 0.1052], ["Si", 0.8333, 0.3333, 0.1052], ["Si", 0.0, 0.6667, 0.1052], ["Si", 0.0, 0.1667, 0.1052], ["C", 0.1667, 0.6667, 0.1184], ["C", 0.3333, 0.0, 0.1184], ["C", 0.1667, 0.1667, 0.1184], ["C", 0.3333, 0.5, 0.1184], ["C", 0.5, 0.8333, 0.1184], ["C", 0.5, 0.3333, 0.1184], ["C", 0.6667, 0.6667, 0.1184], ["C", 0.8333, 0.0, 0.1184], ["C", 0.6667, 0.1667, 0.1184], ["C", 0.8333, 0.5, 0.1184], ["C", 0.0, 0.8333, 0.1184], ["C", 0.0, 0.3333, 0.1184], ["Si", 0.1667, 0.6667, 0.1579], ["Si", 0.3333, 0.0, 0.1579], ["Si", 0.1667, 0.1667, 0.1579], ["Si", 0.3333, 0.5, 0.1579], ["Si", 0.5, 0.8333, 0.1579], ["Si", 0.5, 0.3333, 0.1579], ["Si", 0.6667, 0.6667, 0.1579], ["Si", 0.8333, 0.0, 0.1579], ["Si", 0.6667, 0.1667, 0.1579], ["Si", 0.8333, 0.5, 0.1579], ["Si", 0.0, 0.8333, 0.1579], ["Si", 0.0, 0.3333, 0.1579], ["C", 1.0, 0.5, 0.1709], ["C", 0.1667, 0.8333, 0.1709], ["C", 0.0, 0.0, 0.1709], ["C", 0.1667, 0.3333, 0.1709], ["C", 0.3333, 0.6667, 0.1709], ["C", 0.3333, 0.1667, 0.1709], ["C", 0.5, 0.5, 0.1709], ["C", 0.6667, 0.8333, 0.1709], ["C", 0.5, 1.0, 0.1709], ["C", 0.6667, 0.3333, 0.1709], ["C", 0.8333, 0.6667, 0.1709], ["C", 0.8333, 0.1667, 0.1709], ["Si", 1.0, 0.5, 0.2105], ["Si", 0.1667, 0.8333, 0.2105], ["Si", 0.0, 0.0, 0.2105], ["Si", 0.1667, 0.3333, 0.2105], ["Si", 0.3333, 0.6667, 0.2105], ["Si", 0.3333, 0.1667, 0.2105], ["Si", 0.5, 0.5, 0.2105], ["Si", 0.6667, 0.8333, 0.2105], ["Si", 0.5, 1.0, 0.2105], ["Si", 0.6667, 0.3333, 0.2105], ["Si", 0.8333, 0.6667, 0.2105], ["Si", 0.8333, 0.1667, 0.2105], ["C", 0.1667, 0.6667, 0.2237], ["C", 0.3333, 0.0, 0.2237], ["C", 0.1667, 0.1667, 0.2237], ["C", 0.3333, 0.5, 0.2237], ["C", 0.5, 0.8333, 0.2237], ["C", 0.5, 0.3333, 0.2237], ["C", 0.6667, 0.6667, 0.2237], ["C", 0.8333, 0.0, 0.2237], ["C", 0.6667, 0.1667, 0.2237], ["C", 0.8333, 0.5, 0.2237], ["C", 0.0, 0.8333, 0.2237], ["C", 0.0, 0.3333, 0.2237], ["H", 0.1667, 0.6667, 0.246], ["H", 0.3333, 0.0, 0.246], ["H", 0.1667, 0.1667, 0.246], ["H", 0.3333, 0.5, 0.246], ["H", 0.5, 0.8333, 0.246], ["H", 0.5, 0.3333, 0.246], ["H", 0.6667, 0.6667, 0.246], ["H", 0.8333, 0.0, 0.246], ["H", 0.6667, 0.1667, 0.246], ["H", 0.8333, 0.5, 0.246], ["H", 0.0, 0.8333, 0.246], ["H", 0.0, 0.3333, 0.246], ["Zn", 0.027, 0.6785, 0.6252], ["Zn", 0.6782, 0.0249, 0.6292], ["Y", 0.3738, 0.0554, 0.8473], ["O", 0.4479, 0.4474, 0.8134], ["Zn", 0.1531, 0.0496, 0.6896], ["O", 0.287, 0.5195, 0.7261], ["O", 0.6149, 0.2282, 0.7233], ["O", 0.8936, 0.8796, 0.9013], ["O", 0.6789, 0.6603, 0.6529], ["O", 0.4933, 0.9898, 0.9657], ["O", 0.8332, 0.155, 0.9642], ["O", 0.5312, 0.8825, 0.7433], ["Zn", 0.5207, 0.6448, 0.8032], ["Zn", 0.1694, 0.9926, 0.6287], ["Zn", 0.9504, 0.8656, 0.7408], ["Y", 0.8167, 0.9708, 0.9363], ["Zn", 0.9837, 0.7106, 0.6909], ["Zn", 0.6582, 0.4952, 0.629], ["O", 0.3221, 0.6516, 0.6081], ["O", 0.9627, 0.6136, 0.9041], ["Zn", 0.3436, 0.3216, 0.6329], ["O", 0.5146, 0.326, 0.6542], ["Zn", 0.239, 0.2934, 0.8135], ["O", 0.5284, 0.812, 0.8135], ["Zn", 0.6747, 0.1172, 0.8314], ["O", 0.1422, 0.2067, 0.7144], ["Zn", 0.4339, 0.2743, 0.901], ["O", 0.6479, 0.1446, 0.6595], ["Zn", 0.5449, 0.4243, 0.7796], ["O", 0.9664, 0.8865, 0.7013], ["O", 0.5894, 0.8131, 0.9149], ["O", 0.1196, 0.3213, 0.8449], ["Zn", 0.8198, 0.4531, 0.8251], ["O", 0.6762, 0.3485, 0.6066], ["Zn", 0.5127, 0.164, 0.9494], ["Zn", 0.531, 0.1826, 0.6271], ["Zn", 0.083, 0.8977, 0.8251], ["O", 0.1597, 0.317, 0.6075], ["O", 0.1451, 0.6978, 0.7103], ["O", 0.2424, 0.6815, 0.7759], ["O", 0.8432, 0.6688, 0.6079], ["O", 0.1017, 0.8026, 0.6581], ["O", 0.3151, 0.8533, 0.909], ["Zn", 0.8925, 0.7233, 0.8796], ["O", 0.3091, 0.4653, 0.655], ["O", 0.8459, 0.1675, 0.6075], ["O", 0.875, 0.9795, 0.7565], ["O", 0.6445, 0.7459, 0.709], ["O", 0.9515, 0.699, 0.7548], ["Zn", 0.9893, 0.6592, 0.9445], ["O", 0.9965, 0.4991, 0.9648], ["O", 0.15, 0.3236, 0.78], ["O", 0.8294, 0.6625, 0.965], ["Zn", 0.4632, 0.7822, 0.8523], ["Zn", 0.1643, 0.6604, 0.8171], ["Zn", 0.6695, 0.8111, 0.748], ["O", 0.1191, 0.8832, 0.8664], ["O", 0.0322, 0.3799, 0.671], ["O", 0.6359, 0.6479, 0.7716], ["O", 0.1576, 0.1438, 0.654], ["Zn", 0.8245, 0.6701, 0.7873], ["O", 0.4197, 0.7801, 0.6752], ["O", 0.3302, 0.6717, 0.9658], ["O", 0.344, 0.1688, 0.9657], ["O", 0.4944, 0.2802, 0.8628], ["Zn", 0.2757, 0.4927, 0.8588], ["Zn", 0.1092, 0.5012, 0.7047], ["O", 0.232, 0.1812, 0.909], ["Zn", 0.5918, 0.6508, 0.8986], ["O", 0.6758, 0.8337, 0.9679], ["Zn", 0.9621, 0.1751, 0.7346], ["Zn", 0.9973, 0.1422, 0.6285], ["Zn", 0.8162, 0.8258, 0.6282], ["Zn", 0.687, 0.6114, 0.6905], ["O", 0.9967, 0.487, 0.8079], ["O", 0.4809, 0.601, 0.8642], ["Zn", 0.9679, 0.2909, 0.8698], ["Zn", 0.1791, 0.3162, 0.6797], ["Zn", 0.8028, 0.9221, 0.6892], ["O", 0.9095, 0.2876, 0.9068], ["O", 0.8112, 0.0974, 0.7061], ["O", 0.3378, 0.1623, 0.6076], ["O", 0.508, 0.107, 0.8083], ["Y", 0.4302, 0.8973, 0.7843], ["O", 0.3969, 0.2731, 0.7577], ["O", 0.896, 0.8318, 0.8115], ["O", 0.5622, 0.1788, 0.9106], ["O", 0.7721, 0.555, 0.8554], ["O", 0.2454, 0.8651, 0.8167], ["O", 0.1501, 0.8222, 0.9653], ["O", 0.5092, 0.0078, 0.608], ["Zn", 0.4004, 0.1254, 0.7313], ["O", 0.8008, 0.2995, 0.8526], ["O", 0.9768, 0.3788, 0.7383], ["Zn", 0.5158, 0.9751, 0.9012], ["Zn", 0.1594, 0.7266, 0.8851], ["O", 0.0113, 0.5065, 0.6086], ["Zn", 0.8588, 0.9749, 0.798], ["O", 0.536, 0.9838, 0.8607], ["Y", 0.4781, 0.6766, 0.6404], ["O", 0.8053, 0.5396, 0.7027], ["O", 0.4961, 0.5147, 0.9656], ["Zn", 0.4369, 0.7075, 0.7111], ["O", 0.6531, 0.8301, 0.6076], ["Y", 0.8123, 0.4426, 0.7418], ["Zn", 0.1518, 0.4714, 0.6297], ["O", 0.735, 0.4549, 0.7868], ["Zn", 0.4999, 0.6896, 0.9491], ["O", 0.2441, 0.6559, 0.8562], ["Zn", 0.3164, 0.8303, 0.9478], ["O", 0.6088, 0.4834, 0.9093], ["Zn", 0.5417, 0.2156, 0.6824], ["O", 0.6674, 0.341, 0.9657], ["O", 0.9954, 0.9814, 0.6067], ["O", 0.8277, 0.1213, 0.8096], ["Zn", 0.5602, 0.4719, 0.8485], ["O", 0.824, 0.9926, 0.6517], ["Zn", 0.3349, 0.1136, 0.787], ["Zn", 0.9843, 0.3346, 0.945], ["O", 0.4942, 0.4994, 0.6078], ["Zn", 0.8392, 0.2222, 0.6727], ["Zn", 0.097, 0.0021, 0.8946], ["Zn", 0.633, 0.0566, 0.7224], ["Y", 0.754, 0.3804, 0.8914], ["Zn", 0.1593, 0.7643, 0.749], ["O", 0.0012, 0.0095, 0.9641], ["O", 0.296, 0.9712, 0.7579], ["Zn", 0.1565, 0.4931, 0.7618], ["Zn", 0.9929, 0.3079, 0.8072], ["O", 0.2292, 0.1123, 0.8194], ["O", 0.3362, 0.0467, 0.6938], ["Zn", 0.2835, 0.8445, 0.6798], ["Zn", 0.6545, 0.5019, 0.949], ["Zn", 0.2739, 0.3417, 0.7425], ["O", 0.1522, 0.3273, 0.964], ["O", 0.175, 0.8451, 0.6054], ["Zn", 0.1862, 0.1785, 0.9481]]}, "definitions": "The barrier for holes is the channel's valence edge less the insulator's, and that for electrons is the insulator's conduction edge less the channel's. By our own rule, the glass's valence edge passes over one filled level for every 20 anions, which in oxides usually puts it 0.2 to 0.7 eV under the highest, and with nitrogen can put it further. Its conduction edge passes over up to as many empty levels that are spread over fewer than ten atoms.", "run_times": ["r²SCAN and HSE06 on the channel's crystal (8 atoms): 8 s on 16 vCPUs (Intel Xeon).", "melt, quench and vibrations of the glass with PET-MAD, 6 runs (131 atoms): 2,338 to 2,551 s each on 4 vCPUs (AMD EPYC).", "r²SCAN relaxation of the glass in the DFT code, 6 runs (131 atoms): 335 to 768 s each on 16 vCPUs (Intel Xeon).", "levels of the glass in the DFT code, once with HSE06 and twice with dielectric-dependent PBE0, 6 runs (131 atoms): 613 to 1,417 s each on 16 vCPUs (AMD EPYC, Intel Xeon).", "melt and quench of the insulator on the channel with PET-MAD, 10 runs (305 atoms): 718 to 2,008 s each on 16 vCPUs (AMD EPYC, Intel Xeon).", "r²SCAN relaxation of the stack in the DFT code, 10 runs (401 atoms): 384 to 842 s each on 16 vCPUs (Intel Xeon)."]}